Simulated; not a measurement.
{"formula": "HfTe3O8", "space_group": "Ia-3", "property": "core-level binding energy in X-ray photoemission", "of": {"line": "Hf 4f7/2"}, "method": {"name": "HSE06 without the valence electrons' spin–orbit coupling, with a core electron taken out of one atom in a supercell of 48 atoms, and the valence electrons relaxed (ΔSCF)", "program": "dft", "known_error": "In our tests without moments, this calculation in HSE06 put 15 measured lines of elements past Ti too low by 0.4 to 2.8 eV, so only differences between one element's crystals should be set against measurements."}, "notes": ["The hole leaves the supercell charged. The DFT code adds 0.54 eV for its periodic images, with the electrons' permittivity of 4.3 that it gives in r²SCAN.", "Counted from the valence band's top, an energy tells as much of that top as of the atom's charge, and a spectrum that is counted from the Fermi level would lie higher.", "The energies are the calculation's own, with no measured line to set their scale. In the supercell, the DFT code's search for a lower state of the electrons was off. Satellites, vibrations and surfaces are left out.", "The remaining notes are on the crystal's structure and ground state.", "The gap in r²SCAN is typically 20 to 30% too narrow, by our tests.", "With spin–orbit coupling a gap in r²SCAN is usually too narrow, so it needn't be nearer the real one than the gap without."], "caution": "The crystal's structure or ground state is in some doubt; see the notes after the results.", "structure": {"cell": {"a": 11.356}, "sites": [["Hf", "8a", 0, 0, 0], ["Te", "24d", 0.203, 0, 0.25], ["O", "16c", 0.1671, 0.1671, 0.1671], ["O", "48e", 0.0635, 0.139, 0.5989]], "relaxed_in": "r²SCAN", "starting_structure": "a measured one from the Crystallography Open Database"}, "values": {"binding_energy_from_the_valence_band_top_eV": 13.78, "counted_from": "the valence band's top"}, "ground_state": {"method": "r²SCAN", "program": "dft", "energy_above_hull_meV_per_atom": 0, "magnetic_order": "none"}, "notes_on_the_results": {"notes": ["The same calculation in plain r²SCAN gives 14.86 eV. Part of that difference is the core's own, and alike in all of the element's crystals.", "The remaining notes are on the crystal's structure and ground state.", "The ground state's band edges weren't searched for again with spin–orbit coupling, so its gap with that may be too wide."]}, "run_times": {"this_property": ["HSE06 single point (48 atoms, 2×2×2 k-mesh): 32 s on 16 vCPUs (AMD EPYC).", "r²SCAN DFPT permittivity and Born charges with their ground state (48 atoms, 3×3×3 k-mesh, further k-points of its own for the field's response): 27 s on 16 vCPUs (AMD EPYC).", "pydefect, image-charge correction: 2 s on 4 vCPUs (AMD EPYC).", "HSE06 ΔSCF core-level binding energy from a ground state and a spin-polarised core-hole run (48 atoms, 2×2×2 k-mesh): 8.3 min on 16 vCPUs (AMD EPYC).", "r²SCAN single point (48 atoms, 2×2×2 k-mesh): 14 s on 4 vCPUs (AMD EPYC).", "r²SCAN ΔSCF core-level binding energy from a ground state and a spin-polarised core-hole run (48 atoms, 2×2×2 k-mesh): 41 s on 16 vCPUs (AMD EPYC).", "Together these used 2.7 vCPU-hours."]}}